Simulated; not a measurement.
{"material": "amorphous Si₁₈Sb₅Te₅₁.₆Se₂₅.₄", "family": "chalcogenide glasses", "design": {"Ge": 0, "As": 0, "Sb": 5, "Si": 18, "Ga": 0, "chalcogens": {"Te": 67, "Se": 33}}, "nominal_atomic_percent": {"Si": 18, "Sb": 5, "Te": 51.59, "Se": 25.41}, "method": "One small cell of this glass, which a learned potential quenched from the melt. r²SCAN-D3 in the DFT code relaxed the atoms without spin, in a cell whose volume the potential had set, and HSE06 was run on the result. A gap lies between a cell's highest filled and lowest empty levels at Γ. The gap without tail states leaves about four orbitals per hundred atoms out of each band. The formation energy is from the elements' crystals, with no correction. The quench is many orders of magnitude faster than any real melt's, and the glass has no hydrogen or pores, so a deposited film may be denser or lighter. This composition may crystallise or unmix when it is really melted. In tests r²SCAN-D3 lowered the potential's resting cells by 20 to 75 meV/atom, so the potential's structures are approximate. No glass with Sb and without Ge was compared with measurements. In such selenides this potential has given Sb four Se at 2.72 Å, where measured Ge–Ga–Sb–Se glasses have three at 2.58 Å, so this network may be its artefact.", "check_against_measurements": "None of these values has been checked against measurements.", "atoms_in_the_cell": {"Sb": 4, "Se": 20, "Si": 14, "Te": 41}, "shows_crystalline_order": false, "formation_energy_ev_per_atom": -0.097, "r2scan_gap_ev": 0.792, "r2scan_gap_without_tail_states_ev": 1.347, "hse06_gap_ev": 1.122, "hse06_gap_without_tail_states_ev": 1.764, "relaxation": {"converged": true, "steps": 21, "energy_change_ev": -2.755, "largest_force_left_ev_per_angstrom": 0.053}, "structure_from_the_learned_potential": {"cubic_cell_side_angstrom": 14.093, "positions_angstrom": {"Sb": [[12.401, 9.422, 1.142], [1.873, 5.351, 10.089], [10.659, 12.661, 3.047], [0.455, 10.017, 11.455]], "Se": [[3.816, 10.372, 10.029], [5.072, 9.333, 13.569], [2.335, 9.581, 6.329], [2.27, 3.275, 8.542], [13.414, 13.29, 10.436], [4.94, 8.729, 3.732], [10.206, 8.337, 2.229], [8.559, 9.253, 12.106], [5.17, 12.975, 7.77], [5.191, 7.165, 10.527], [6.848, 12.5, 12.339], [6.004, 9.04, 7.26], [3.887, 6.037, 6.23], [12.021, 0.736, 3.692], [10.936, 10.745, 9.419], [10.773, 4.164, 3.042], [3.987, 2.539, 5.442], [1.914, 7.961, 12.273], [0.804, 6.946, 8.289], [10.53, 12.02, 13.087]], "Si": [[10.56, 10.254, 11.617], [5.081, 11.632, 13.521], [10.276, 2.153, 4.038], [10.967, 8.919, 4.291], [11.643, 0.383, 9.612], [10.764, 3.45, 0.866], [1.991, 1.88, 4.542], [2.776, 7.63, 7.459], [13.0, 2.761, 12.013], [3.961, 8.758, 11.664], [4.434, 8.509, 8.826], [8.413, 11.161, 13.356], [4.515, 9.842, 5.689], [2.66, 4.114, 6.474]], "Te": [[5.16, 4.666, 2.178], [7.342, 3.964, 5.664], [5.002, 2.213, 13.139], [8.646, 4.776, 9.752], [7.944, 6.496, 4.807], [2.771, 9.377, 2.519], [8.011, 5.256, 12.412], [9.048, 1.657, 0.413], [9.948, 2.807, 6.495], [0.768, 1.171, 11.37], [5.514, 12.34, 1.808], [8.769, 7.172, 8.38], [2.213, 1.298, 2.1], [9.055, 9.788, 5.706], [9.623, 12.958, 9.256], [7.429, 6.181, 2.081], [13.238, 4.945, 10.814], [12.267, 8.463, 12.114], [4.66, 0.806, 10.819], [12.013, 6.876, 5.383], [7.854, 10.825, 1.731], [9.502, 12.501, 5.586], [5.082, 12.271, 5.289], [8.151, 1.203, 3.017], [0.57, 3.924, 5.049], [10.513, 5.539, 13.515], [1.302, 12.899, 2.933], [2.598, 3.593, 13.069], [1.157, 13.82, 5.55], [10.704, 1.904, 11.403], [12.769, 10.701, 3.9], [12.424, 1.583, 7.567], [6.704, 0.902, 7.352], [1.272, 7.222, 3.338], [2.986, 12.798, 12.763], [13.695, 6.891, 1.213], [11.504, 7.226, 8.062], [13.174, 2.82, 0.432], [3.77, 5.893, 0.138], [0.799, 11.292, 13.949], [7.259, 1.519, 9.954]]}}, "structure_relaxed_by_dft": {"cubic_cell_side_angstrom": 14.093, "positions_angstrom": {"Sb": [[12.599, 9.675, 1.22], [1.925, 5.449, 10.435], [10.697, 12.903, 3.229], [0.476, 10.079, 11.777]], "Se": [[3.604, 10.426, 10.024], [5.048, 9.53, 13.61], [2.282, 9.625, 6.39], [2.869, 3.534, 8.909], [13.292, 13.175, 10.578], [4.982, 8.887, 3.917], [10.162, 8.769, 1.942], [8.606, 9.234, 12.282], [6.524, 12.35, 7.926], [5.142, 7.319, 10.572], [6.874, 12.546, 12.258], [5.972, 9.263, 7.315], [3.823, 6.008, 6.133], [12.232, 0.96, 3.296], [11.339, 10.487, 9.804], [10.804, 4.228, 2.41], [3.806, 2.337, 5.819], [1.954, 8.037, 12.466], [0.918, 6.962, 8.389], [10.528, 12.029, 13.204]], "Si": [[10.66, 10.133, 11.918], [5.074, 11.841, 13.508], [10.453, 2.33, 3.621], [10.821, 9.213, 4.109], [11.545, 0.042, 9.453], [10.755, 3.281, 0.321], [1.73, 1.643, 5.038], [2.821, 7.622, 7.443], [13.005, 2.684, 11.468], [3.929, 8.92, 11.71], [4.384, 8.61, 8.836], [8.36, 11.229, 13.413], [4.45, 10.119, 5.778], [2.66, 4.108, 6.733]], "Te": [[4.994, 4.142, 2.061], [7.49, 4.1, 5.562], [5.016, 2.425, 13.351], [7.961, 4.942, 9.105], [7.627, 6.441, 4.218], [2.853, 8.737, 2.504], [7.822, 5.202, 11.937], [8.984, 1.465, 0.093], [10.06, 3.112, 6.017], [0.582, 1.222, 10.248], [5.5, 12.616, 1.742], [8.806, 7.408, 8.154], [2.185, 0.95, 2.634], [8.983, 10.211, 5.452], [9.653, 12.445, 9.314], [7.279, 5.577, 1.575], [13.249, 4.961, 10.502], [12.399, 8.355, 12.477], [4.436, 1.005, 10.938], [11.619, 6.918, 4.953], [7.752, 10.942, 1.78], [10.398, 12.697, 6.05], [4.75, 12.622, 5.826], [8.344, 1.169, 2.804], [0.434, 3.736, 5.567], [10.344, 5.343, 12.963], [2.379, 12.502, 3.739], [2.371, 3.362, 13.221], [0.685, 13.588, 5.946], [10.643, 2.009, 10.793], [12.835, 10.841, 3.891], [12.292, 0.846, 7.169], [7.67, 0.502, 7.856], [0.772, 7.71, 4.134], [2.936, 12.888, 12.631], [13.79, 7.141, 1.687], [11.492, 7.326, 7.651], [13.139, 2.458, 13.987], [2.906, 5.553, 0.938], [0.762, 11.583, 0.05], [7.022, 1.795, 10.289]]}}, "run_times": ["a learned potential's quench at 0.5 K/ps in LAMMPS, 4 melts to a run, 4 runs (399 to 401 atoms): 5,230 to 6,349 s each on 4 vCPUs (AMD EPYC).", "a learned potential's quench of 6 small cells in LAMMPS (79 atoms): 232 s on 4 vCPUs (AMD EPYC).", "r²SCAN-D3 relaxation, 6 runs (79 to 82 atoms): 244 to 588 s each on 16 vCPUs (AMD EPYC).", "r²SCAN-D3 single point, 6 runs (79 to 82 atoms): 10 to 18 s each on 16 vCPUs (AMD EPYC).", "HSE06 single point, 6 runs (79 to 82 atoms): 28 to 52 s each on 16 vCPUs (AMD EPYC)."]}